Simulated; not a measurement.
{"formula": "C6H4Ag2AsNO6", "space_group": "P2_1", "property": "band gap", "method": {"name": "HSE06, without phonons or spin–orbit coupling, but for the values that name the coupling", "program": "dft", "known_error": "In our tests on 80 compounds of Cu or Ag, HSE06 missed the measured gap by 0.35 eV on average, and was usually too narrow."}, "notes": ["Coordinates of k are in the reciprocal axes of the conventional cell."], "structure": {"cell": {"a": 10.426, "b": 5.538, "c": 16.339, "beta": 92.66}, "sites": [["Ag", "2a", 0.1918, 0, 0.4064], ["Ag", "2a", 0.1476, 0.512, 0.5561], ["Ag", "2a", 0.345, 0.5803, 0.4386], ["Ag", "2a", 0.3061, 0.0969, 0.5772], ["C", "2a", 0.0279, 0.8893, 0.7307], ["C", "2a", 0.033, 0.6109, 0.8745], ["C", "2a", 0.0567, 0.2978, 0.1375], ["C", "2a", 0.0607, 0.4313, 0.2086], ["C", "2a", 0.1225, 0.5734, 0.813], ["C", "2a", 0.1209, 0.7146, 0.7422], ["C", "2a", 0.3802, 0.0403, 0.1275], ["C", "2a", 0.4011, 0.9844, 0.2104], ["C", "2a", 0.4345, 0.2495, 0.0932], ["C", "2a", 0.4704, 0.8444, 0.7729], ["C", "2a", 0.475, 0.1365, 0.26], ["C", "2a", 0.4898, 0.8984, 0.8548], ["As", "2a", -0.0015, 0.0363, 0.6257], ["As", "2a", 0.5066, 0.0511, 0.3727], ["O", "2a", -0.0079, 0.3406, 0.6347], ["O", "2a", 0.0273, 0.4779, 0.9416], ["O", "2a", 0.1441, 0.4272, 0.411], ["O", "2a", 0.1128, 0.9463, 0.5622], ["O", "2a", 0.2137, 0.2493, 0.8822], ["O", "2a", 0.2578, 0.6981, 0.1089], ["O", "2a", 0.2844, 0.3409, 0.7637], ["O", "2a", 0.2809, 0.9297, 0.0041], ["O", "2a", 0.3844, 0.1527, 0.4286], ["O", "2a", 0.3539, 0.6724, 0.592], ["O", "2a", 0.4168, 0.313, 0.0151], ["O", "2a", 0.5106, 0.7453, 0.3763], ["N", "2a", 0.2125, 0.3793, 0.8194], ["N", "2a", 0.3019, 0.879, 0.0778], ["H", "2a", 0.0948, 0.3535, 0.9381], ["H", "2a", 0.1338, 0.5693, 0.2175], ["H", "2a", 0.1235, 0.3332, 0.0902], ["H", "2a", 0.1916, 0.6789, 0.697], ["H", "2a", 0.3606, 0.8195, 0.2338], ["H", "2a", 0.3587, 0.1909, 0.9893], ["H", "2a", 0.4127, 0.9655, 0.7342], ["H", "2a", 0.4474, 0.0586, 0.88]], "relaxed_in": "r²SCAN+rVV10", "starting_structure": "a measured one from the Crystallography Open Database"}, "values": {"band_gap_eV": 2.03, "gap_type": "direct", "valence_top_at": "zone-boundary point k = (0, 0.5, 0)", "conduction_bottom_at": "zone-boundary point k = (0, 0.5, 0)", "least_direct_gap_eV": 2.03, "band_gap_with_spin_orbit_eV": 2.01}, "ground_state": {"method": "r²SCAN+rVV10", "program": "dft", "energy_above_hull_meV_per_atom": 433, "band_gap_eV": 0.96, "magnetic_order": "none"}, "notes_on_the_results": {"notes": ["The valence bands are as high at a point near k = (0, 0.48, 0.37), to within 0.01 eV.", "The gap with spin–orbit coupling is HSE06's, less the 0.02 eV that the coupling takes from the gap in r²SCAN on this structure."]}, "run_times": {"this_property": ["HSE06 single point with band energies (80 atoms, 8 k-points, bands at 6 k-points): 2.8 min on 32 vCPUs (Intel Xeon).", "r²SCAN single point, 2 runs (80 atoms): 12 s (12 k-points) and 30 s (48 k-points) on 16 vCPUs (AMD EPYC).", "r²SCAN single point with band energies, 4 runs (80 atoms, 30 k-points): from 27 s (bands at 15 k-points) to 82 s (bands at 23 k-points) on 16 vCPUs, summing to 4.1 min.", "r²SCAN+SOC single point with band energies (80 atoms, 24 k-points, with a search for the band edges over many further k-points): 5.9 min on 16 vCPUs (AMD EPYC).", "Together these used 4.3 vCPU-hours.", "Of these, the runs added for a study of the band edges with spin–orbit coupling (methods run: r²SCAN, r²SCAN+SOC) used 2.8 vCPU-hours.", "A calculation may also rest on runs that weren't added for it."]}}